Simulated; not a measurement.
{"formula": "Mo2AlSi3", "space_group": "P4mm", "property": "Bader charges", "method": {"name": "r²SCAN, with Bader's analysis of the density", "program": "our DFT code", "known_error": "In our tests on over 100 crystals, our DFT code's and VASP's mean charges of an element differed by 0.01 e in the median, and by about 0.3 e at most, in perchlorates, where our DFT code's match a calculation with all the electrons."}, "notes": ["Sites are numbered by element in the order of the structure's list, and are given only where an element's atoms differ by 0.05 e or more.", "A Bader charge is not an oxidation state: in a salt it's usually smaller, and in an alloy it also counts how the atoms share the space.", "Our own script averages the atoms' charges, and gives any maximum of the density on a bond between two like atoms of a non-metal or metalloid to those atoms.", "Electrons between the atoms, as in an electride, count as an atom's unless the density has a maximum there."], "structure": {"cell": {"a": 3.201, "c": 8.073}, "sites": [["Mo", "1a", 0, 0, 0], ["Mo", "1b", 0.5, 0.5, 0.4823], ["Al", "1a", 0, 0, 0.6623], ["Si", "1a", 0, 0, 0.3304], ["Si", "1b", 0.5, 0.5, 0.1617], ["Si", "1b", 0.5, 0.5, 0.8328]], "relaxed_in": "r²SCAN", "starting_structure": "a calculated one, made by putting other elements into a structure from the Materials Project or the Crystallography Open Database and relaxing it with the learned potential PET-OMat"}, "values": {"mean_charges_e": {"Mo": -0.31, "Al": 1.7, "Si": -0.36}, "charges_of_unlike_sites_e": {"Mo1": -0.06, "Mo2": -0.57, "Si1": -0.24, "Si2": -0.12, "Si3": -0.71}, "mean_basin_volumes_Å3": {"Mo": 16.7, "Al": 6.6, "Si": 14.2}}, "ground_state": {"method": "r²SCAN", "program": "our DFT code", "energy_above_hull_meV_per_atom": 38, "magnetic_order": "none"}, "notes_on_the_results": {"notes": ["The remaining notes are on the crystal's structure and ground state.", "The crystal lies 38 meV per atom above another structure of this formula, one built by analogy with a form of Mo₂AlGe₃, in space group P1."]}, "run_times": {"this_property": ["Our DFT code, r²SCAN single point with Bader charges (6 atoms, 1,014 k-points): 19 s on 4 vCPUs (AMD EPYC)."]}}